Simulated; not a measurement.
{"material": "GaN with Mg on 37.5% of the cation sites and Mo on 12.5% of the cation sites, stress-free", "series": ["GaN with 3n Mg on cation sites and n Mo on cation sites, in a cell of 48 formula units, stress-free: the number n changes"], "method": "Plane-wave PAW DFT in our DFT code, with static nuclei, in a neutral periodic cell of 48 formula units, Ga24Mg18Mo6N48. Structures were searched with the learned potential PET-MAD, which also proposed the steps, and relaxed on r²SCAN+rVV10's forces at the k-point (¼, ¼, ¼). Values in r²SCAN, PBEsol and LDA are each relaxed again in that functional, on its own lattice, and HSE06's are single points on the r²SCAN+rVV10 structures. Energies, gaps and charges are taken on four k-points that include Γ, after a search for lower electronic states, which also tries spin in the main method, and in the others if the gap is narrow. A gap is between the last filled and the first empty level there, a defect's included. The smooth cutoff is centred at 570 eV, or 510 eV in HSE06. The cell's size and c/a are free, and it keeps its hexagonal shape. The cations are in one fixed quasi-random arrangement. Coordinations are Hoppe's effective ones, with their weighted bond lengths. The dopants' and vacancies' sites aren't searched again in the reversed state, so it can differ in energy. Uniform reversal is a climbing elastic band on which the columns of atoms along c are held in step. The atoms are otherwise free. A barrier is its top over the starting state. That top wasn't tested for a second unstable direction, so a lower way may lie beside it. The polarisation is half the charge that a reversal moves along c, by Berry phases. Those phases, and the images' and the reversed state's energies, are at (¼, ¼, ¼). The steepest slope is the field along c at which the band's own path would run downhill throughout. Nothing is relaxed in a field, so it only estimates the intrinsic coercive field. Real films switch by nuclei and moving walls, at lower fields. The free path holds no atoms, and its barrier depends on the cell's size. It was searched with PET-MAD, on which its way between the saddles rests. The other methods have only the saddle that is highest in the main one.", "known_errors": ["The checks against measurements give mean differences, for r²SCAN+rVV10 unless another method is named. Our marks were set beforehand. A value's is in brackets, and changes between compositions or stresses have to be within 50% of their size, with 80% going the right way.", "The polarisation, against the remanent one of AlScN, AlBN, AlYN, AlGdN, GaScN and ZnMgO films: 7% off on 15 values (mark 10%); the changes are 37% off; 6 of 6 go the right way. This met our marks.", "The steepest slope of a uniform reversal's energy against its polarisation, in stress-free cells, against alloy films' coercive fields: 4.0 times as large on 9 values (mark 50%). This missed our marks. In clamped AlScN it's 6 times. Films switch by nuclei and moving walls.", "That slope's relative changes, against those of coercive fields: the changes are 39% off; 12 of 14 go the right way. This met our marks.", "Barriers have no measured values. Other dopants weren't checked, nor the effects of vacancies.", "VASP's r²SCAN+rVV10 differs by 1% on 6 barriers (of 228 meV per formula unit on average).", "In undoped crystals, on 24 barriers (of 409 meV per formula unit on average), the differences from the RPA are 3% for r²SCAN+rVV10, 4% for r²SCAN, 8% for PBEsol, 4% for LDA and 2% for HSE06.", "The free path is searched twice, the second time harder, and the lower sound one is kept. ", "Our DFT code warns that the Berry phases' mesh is coarse, but 2×2×4 k-points changed 7 polarisations by 0.2% at most.", "Another quasi-random arrangement of the dopants changed 12 uniform barriers by 4% on average, and 19 meV per formula unit at most."], "doubts": ["Some of these results are doubtful; see the notes after them."], "starting_state": {"r²SCAN+rVV10": {"a_A": 3.293, "c_A": 5.192, "c_over_a": 1.577, "mean_u": 0.3896, "least_and_most_buckling_of_a_column_A": [0.11, 0.73], "volume_per_cation_site_A3": 24.38, "by_element": {"Ga": {"coordination": 3.7, "bond_A": 1.937, "bader_charge_e": 1.64}, "Mg": {"coordination": 3.8, "bond_A": 2.061, "bader_charge_e": 1.7}, "Mo": {"coordination": 3.8, "bond_A": 1.867, "bader_charge_e": 2.22}, "N": {"coordination": 3.6, "bond_A": 1.96, "bader_charge_e": -1.73}}}, "gap_eV": {"r²SCAN+rVV10": 0.05, "HSE06": 0.51}}, "uniform_reversal": {"by the layered hexagonal structure": {"motion": "Each buckled layer flattens, and buckles the other way.", "barrier_meV_per_formula_unit": null, "no_polarisation": {"r²SCAN+rVV10": "The gap falls under 0.15 eV on this route.", "r²SCAN": "A Berry phase on this route couldn't be calculated.", "PBEsol": "The gap falls under 0.15 eV on this route.", "LDA": "A Berry phase on this route couldn't be calculated."}, "reversed_state's_energy_meV_per_formula_unit": {"r²SCAN+rVV10": 16.6, "r²SCAN": 16.5, "PBEsol": 16.3, "LDA": 16.9}, "r²SCAN+rVV10": {"images": {"energy_meV_per_formula_unit": [0.0, 7.7, 29.1, 59.8, 90.2, 120.9, 129.1, 115.7, 100.5, 75.2, 48.3, 23.5, 16.6], "largest_force_left_eV_per_A": 2.72}}, "top": {"r²SCAN+rVV10": {"a_A": 3.424, "c_A": 4.531, "c_over_a": 1.323, "mean_u": 0.5011, "least_and_most_buckling_of_a_column_A": [-0.14, 0.03], "volume_per_cation_site_A3": 23.01, "by_element": {"Ga": {"coordination": 4.0, "bond_A": 1.977, "bader_charge_e": 1.67}, "Mg": {"coordination": 4.3, "bond_A": 2.093, "bader_charge_e": 1.71}, "Mo": {"coordination": 4.0, "bond_A": 1.919, "bader_charge_e": 2.22}, "N": {"coordination": 3.9, "bond_A": 2.0, "bader_charge_e": -1.75}}, "moment_muB": -0.1}, "gap_eV": {"r²SCAN+rVV10": 0.01, "HSE06": 0.54}}}}, "lowest_free_path_found": {"search": "PET-MAD relaxed 10 paths, towards 1 reversed state. The one that was kept, by its r²SCAN+rVV10 top, began as the route by the layered hexagonal structure, taken by single columns. It has 14 high summits in PET-MAD, of which r²SCAN+rVV10 refined 2.", "barrier_meV_per_formula_unit": {"r²SCAN+rVV10": 69.2, "HSE06": 63.9}, "r²SCAN+rVV10": {"barrier_eV_per_cell": 3.32, "columns_at_the_top": {"under a fifth of the way": 16, "on their way": 1, "over four fifths of the way": 7}}, "top": {"r²SCAN+rVV10": {"a_A": 3.314, "c_A": 5.193, "c_over_a": 1.567, "mean_u": 0.4637, "least_and_most_buckling_of_a_column_A": [-0.65, 0.71], "volume_per_cation_site_A3": 24.7, "by_element": {"Ga": {"coordination": 3.7, "bond_A": 1.94, "bader_charge_e": 1.64}, "Mg": {"coordination": 3.7, "bond_A": 2.059, "bader_charge_e": 1.7}, "Mo": {"coordination": 3.7, "bond_A": 1.864, "bader_charge_e": 2.23}, "N": {"coordination": 3.6, "bond_A": 1.96, "bader_charge_e": -1.74}}}, "gap_eV": {"r²SCAN+rVV10": 0.07, "HSE06": 0.53}}}, "changes": {"from": "GaN, stress-free", "the barrier on the lowest free path found, in meV per formula unit": {"r²SCAN+rVV10": -57.0, "HSE06": -52.5, "methods_agree_on_the_sign": "yes among these, but there is no value in r²SCAN, PBEsol and LDA"}}, "notes_on_the_results": {"doubts": ["In the wurtzite phase our DFT code warned of no_initial_moments.", "In r²SCAN+rVV10 the wurtzite phase has almost no gap, for which these k-points are few.", "A force of 2.72 eV/Å is left in the top of the route by the layered hexagonal structure, so its energy isn't given.", "In r²SCAN, PBEsol and LDA, the top of the route by the layered hexagonal structure didn't settle, so it has no value there.", "In images of the route by the layered hexagonal structure, our DFT code warned of changed_order.", "The search for electronic states lowered the top of the route by the layered hexagonal structure by 0.14 eV a cell in r²SCAN+rVV10 and 0.52 eV a cell in HSE06. The lower energy is used, but the atoms weren't relaxed again in that state.", "In the top of the route by the layered hexagonal structure our DFT code warned of changed_order.", "In r²SCAN+rVV10 the top of the route by the layered hexagonal structure has almost no gap, for which these k-points are few.", "r²SCAN+rVV10 found no saddle near the free path's top, which was only relaxed across PET-MAD's path, and wasn't relaxed in other functionals.", "In r²SCAN+rVV10 the free path's top has almost no gap, for which these k-points are few."]}, "run_times": ["one route's r²SCAN+rVV10 relaxations and elastic bands in our DFT code, with starts and steps from PET-MAD (96 atoms): 7,984 s on 8 vCPUs (AMD EPYC 9755).", "a search for paths with PET-MAD, and its r²SCAN+rVV10 saddles in our DFT code, 2 runs (96 atoms): 3,241 to 6,120 s each on 16 vCPUs (AMD EPYC 9755, Intel Xeon 6975P-C).", "r²SCAN+rVV10 single points in our DFT code, with a search for lower electronic states and Bader charges (96 atoms): 3,635 s on 8 vCPUs (AMD EPYC 9755).", "the phases, bands and saddle relaxed again in r²SCAN, in our DFT code, with steps from PET-MAD (96 atoms): 6,812 s on 8 vCPUs (AMD EPYC 9755).", "r²SCAN single points in our DFT code, with a search for lower electronic states (96 atoms): 2,722 s on 8 vCPUs (AMD EPYC 9755).", "the phases, bands and saddle relaxed again in PBEsol, in our DFT code, with steps from PET-MAD (96 atoms): 6,524 s on 8 vCPUs (AMD EPYC 9755).", "PBEsol single points in our DFT code, with a search for lower electronic states (96 atoms): 1,750 s on 8 vCPUs (AMD EPYC 9755).", "the phases, bands and saddle relaxed again in LDA, in our DFT code, with steps from PET-MAD (96 atoms): 11,487 s on 8 vCPUs (AMD EPYC 9755).", "LDA single points in our DFT code, with a search for lower electronic states (96 atoms): 1,763 s on 8 vCPUs (AMD EPYC 9755).", "HSE06 single points in our DFT code, with a search for lower electronic states (96 atoms): 211 s on one H100.", "r²SCAN+rVV10 single points in our DFT code, with a search for lower electronic states and Berry phases (96 atoms): 5,337 s on 8 vCPUs (AMD EPYC 9755).", "r²SCAN single points in our DFT code, with a search for lower electronic states and Berry phases (96 atoms): 5,833 s on 8 vCPUs (AMD EPYC 9755).", "PBEsol single points in our DFT code, with a search for lower electronic states and Berry phases (96 atoms): 4,834 s on 8 vCPUs (AMD EPYC 9755).", "LDA single points in our DFT code, with a search for lower electronic states and Berry phases (96 atoms): 5,581 s on 8 vCPUs (AMD EPYC 9755)."]}